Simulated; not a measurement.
{"formula": "InGeS3", "space_group": "C2/m", "property": "relaxed structure and formation energy", "method": {"name": "r²SCAN+rVV10", "program": "dft", "known_error": "On layered crystals in our tests, it missed measured formation enthalpies by 0.08 eV per atom and volumes by 1.9% on average. Its competing phases and elements may have used one too. Put on one zero, their energies agreed within 0.13 meV per atom in nine of ten, but about one magnetic run in fifty ended in another state."}, "notes": ["The hull is built from a list of measured and predicted phases of these elements, in the same method. Most of those were relaxed by a learned potential and then loosely by DFT, which in a few left the potential's cell as it was.", "A label such as S1 counts that element's sites, in the structure's order.", "The formation energy is relative to fcc In, diamond Ge and orthorhombic S₈."], "caution": "Some of these results are doubtful; see the notes after them.", "values": {"formation_energy_eV_per_atom": -0.487, "energy_above_hull_meV_per_atom": 87, "cohesive_energy_eV_per_atom": 3.67, "band_gap_eV": 0.92, "gap_is_direct": false, "least_direct_gap_eV": 1.21, "density_g_per_cm3": 4.16, "volume_Å3_per_atom": 22.64, "magnetic_order": "none", "dimensions_of_bonding": 2, "is_polar": false, "nearest_neighbours_Å": {"Ge–S": 2.22, "In–S": 2.63}, "neighbours": {"In": "5 S (2 at 2.63, 1 at 2.68 and 2 at 2.81 Å) and 1 In at 2.78 Å", "Ge": "4 S (1 at 2.22, 1 at 2.23 and 2 at 2.27 Å) [GeS₄ tetrahedron]", "S1": "2 Ge at 2.27 Å (106° apart)", "S2": "1 Ge at 2.23 Å and 3 In (1 at 2.68 and 2 at 2.81 Å)", "S3": "1 Ge at 2.22 Å and 2 In at 2.63 Å"}, "shortest_distances_of_other_pairs_Å": {"Ge–Ge": 3.63, "In–Ge": 3.78}, "lowest_mixture_of_other_formulas": [{"formula": "In2S3", "space_group": "I4_1/amd", "share_of_atoms": 0.5, "formation_energy_eV_per_atom": -0.772, "structure_is_from": "the Materials Project"}, {"formula": "GeS2", "space_group": "I-42d", "share_of_atoms": 0.45, "formation_energy_eV_per_atom": -0.399, "structure_is_from": "the Materials Project"}, {"formula": "Ge", "share_of_atoms": 0.05}], "energy_above_that_mixture_meV_per_atom": 79}, "structure": {"cell": {"a": 12.357, "b": 3.628, "c": 10.1, "beta": 90.83}, "sites": [["In", "4i", 0.0955, 0, 0.4294], ["Ge", "4i", 0.3999, 0, 0.201], ["S", "4i", 0.1456, 0, 0.9227], ["S", "4i", 0.3097, 0, 0.3903], ["S", "4i", 0.4227, 0, 0.7581]], "relaxed_in": "r²SCAN+rVV10", "before_relaxation": {"source": "a calculated one from the Alexandria database", "space_group": "C2/m", "cell": {"a": 12.469, "b": 3.671, "c": 11.037, "beta": 91.05}, "sites": [["In", "4i", 0.0939, 0, 0.4307], ["Ge", "4i", 0.3941, 0, 0.222], ["S", "4i", 0.1498, 0, 0.8935], ["S", "4i", 0.3077, 0, 0.3986], ["S", "4i", 0.4279, 0, 0.7413]]}}, "notes_on_the_results": {"notes": ["DFT reaches this structure both by itself and after a learned potential has taken the relaxation's first steps. No distortion of lower symmetry was looked for, except any that an order of spins or orbitals brings, so the crystal may be unstable against one.", "Through its 5 S, In shares edges with 4 In, and corners with 5 Ge. Through its 4 S, Ge shares corners with 5 In and 2 Ge (Ge–S–Ge 106°).", "The strongest bonds, judged by their lengths, form layers, and the shortest contact between those is S–S at 3.50 Å.", "The crystal lies 87 meV per atom above another structure of this formula, one from our own calculations in space group R-3. That structure has a formation energy of −0.574 eV per atom and 22.3 Å³ per atom, and is listed with 10 atoms in its primitive cell. On its own mesh of k-points, that structure's gap is 1.5 eV in r²SCAN+rVV10.", "No moments survive from a start with parallel spins.", "The band gap is indirect, from a point near k = (0, 0.16, 0) to a point near k = (0.53, 0, −0.19). The least direct gap lies at a point near k = (0.44, 0, −0.25). Here k is in the reciprocal axes of the conventional cell.", "At its size, the gap in r²SCAN+rVV10 is typically 20 to 40% too narrow, by our tests, and can be under half the real one."]}, "run_times": {"relaxation_and_ground_state": ["The learned potential PET-MAD, first guess at the structure, which DFT may not use (10 atoms): 10 s on 4 vCPUs (Intel Xeon).", "r²SCAN+rVV10 single point, 2 runs (10 atoms, spin-polarised): 21 s (48 k-points) and 27 s (60 k-points) on 4 vCPUs (AMD EPYC).", "r²SCAN+rVV10 relaxation, 2 runs (10 atoms): 7 s (160 k-points, 2 steps) and 13 s (60 k-points, 11 steps) on 16 vCPUs (AMD EPYC).", "r²SCAN+rVV10 relaxation, 2 runs (10 atoms, 24 k-points): 15 s (6 steps) and 24 s (7 steps) on 4 vCPUs (AMD EPYC).", "r²SCAN+rVV10 single point with band energies (10 atoms, 60 k-points, bands at 106 k-points): 10 s on 16 vCPUs (AMD EPYC).", "r²SCAN+rVV10 single point with band energies, 2 runs (10 atoms, 60 k-points): 16 s (bands at 26 k-points) and 16 s (bands at 22 k-points) on 4 vCPUs (AMD EPYC).", "Together these used 17 vCPU-minutes."]}}